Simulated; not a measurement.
{"formula": "La2Al17", "space_group": "R-3m", "property": "plasma frequency and Fermi velocity", "method": {"name": "r²SCAN", "program": "The DFT code and BoltzTraP2 26.3.1", "known_error": "In our tests on 28 metals, its plasma frequencies missed the measured ones by 13% in the median and were mostly too high, most of all in the magnets Fe and FeSn, at 1.7 and 2.6 times the measured."}, "notes": ["BoltzTraP2 interpolated the bands from 3560 irreducible k-points. The sums over the Fermi surface are at 300 K, without spin–orbit coupling. The plasma frequency is Drude's, unscreened. All electrons are taken to have one mean free path λ, which isn't calculated. Correlations that make electrons heavier are left out."], "values": {"plasma_frequency_eV": 5.1, "rms_fermi_velocity_1e5_m_per_s": 6.21, "resistivity_times_mean_free_path_1e-16_ohm_m2": 12.6, "lowest_plasma_frequency_eV": 5.02, "highest_plasma_frequency_eV": 5.27, "resistivity_times_mean_free_path_along_best_axis_1e-16_ohm_m2": 11.5, "resistivity_times_mean_free_path_along_worst_axis_1e-16_ohm_m2": 13.3}, "structure": {"cell": {"a": 9.427, "c": 13.605}, "sites": [["La", "6c", 0, 0, 0.3401], ["Al", "6c", 0, 0, 0.0976], ["Al", "9d", 0.5, 0, 0.5], ["Al", "18f", 0.2919, 0, 0], ["Al", "18h", 0.1656, 0.8344, 0.4864]], "relaxed_in": "r²SCAN", "starting_structure": "a calculated one from the Open Quantum Materials Database"}, "ground_state": {"method": "r²SCAN", "program": "dft", "energy_above_hull_meV_per_atom": 23, "magnetic_order": "none"}, "notes_on_the_results": {"notes": ["The plasma frequency is 5.02 eV in the ab plane and 5.27 along c, with a root mean square of 5.10. On their own k-mesh, these sums have 0.48 states per eV and atom at the Fermi level.", "The resistivity times λ is 13.3 × 10⁻¹⁶ Ω m² in the ab plane and 11.5 along c, with a harmonic mean of 12.6."]}, "run_times": {"this_property": ["r²SCAN single point with band energies, 13 runs (19 atoms, 175 k-points): from 8 s (bands at 31 k-points) to 58 s (bands at 1,243 k-points) on 16 vCPUs (AMD EPYC), summing to 7.2 min.", "BoltzTraP2, band interpolation and Boltzmann transport, 5 runs (19 atoms, 9 bands): from 3 s (31 irreducible k-points) to 12 s (1,243 irreducible k-points) on 4 vCPUs (AMD EPYC), summing to 33 s.", "BoltzTraP2, band interpolation and Boltzmann transport (19 atoms, 9 bands, 3,560 irreducible k-points): 54 s on 32 vCPUs (AMD EPYC).", "Together these used 2.4 vCPU-hours."]}}